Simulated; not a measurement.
{"formula": "Zr5Ti7O24", "space_group": "Pc", "property": "point defect", "of": {"defect": "interstitial H"}, "method": {"name": "r²SCAN supercell at one k-point, searched from several starting structures in PBEsol, corrected for its size, and set against HSE06's band edges", "program": "VASP 6.6.1, with our DFT code for the band edges and the permittivity, and pydefect 0.10.1 for the correction", "known_error": "Hydrogen's levels were 0.07 eV from measured ones on average in eight semiconductors, though in wide gaps it came out deep where a shallow state is also seen; formation energies were 0.5 eV off for Schottky and Frenkel pairs, nearly all in halides, and a like calculation of neutral oxygen vacancies was 0.8 eV off."}, "notes": ["Charges from +1 to −3 were calculated, in a supercell of 144 atoms whose images lie 10.7 Å apart. There, at one mean-value k-point, away from Γ, VASP relaxed 17 defect structures with PBEsol, and then, with r²SCAN, the best at each charge that the defect held. A relaxation stops, often at its first step in the second functional, once it is predicted to gain under 4 meV more in the first or 8 meV in the second, and that gain is counted. One that runs out of steps may have up to 50 meV left. The size correction (after Kumagai and Oba) uses a static permittivity of 22 to 65 by axis.", "A charge more negative than −1 would be unusual for this defect, and isn't counted. Its last electrons may be trapped on the host's atoms beside it. Whether a charge more negative than −1 is stable isn't known, since that turns on an energy that this method can't give.", "Only its likeliest places were calculated, so a lower one may have been missed. Only the nearest neighbours are listed, so longer bonds may be left out. In such a compound of Ti, HSE06's gap may be too wide as well as too narrow, and the levels' depths err with it. The edges' error also passes into the formation energies of charged states, and of those with a shallow or localised carrier.", "The remaining notes are on the crystal's structure and ground state.", "In a wide-gap oxide of Ti, V, Nb, Ta, Mo or W, the gap in r²SCAN is typically 0 to 15% below the measured edge of absorption, by our tests."], "caution": "Some of these results are doubtful; see the notes after them.", "values": {"host_band_gap_eV": 4.84, "stable_charges": [1, -1], "further_charges_may_be_stable": true, "transition_levels": [{"charges": "+1/-1", "above_valence_band_eV": 4.03, "below_conduction_band_eV": 0.81}], "formation_energy_with_fermi_level_at_valence_band_top_eV": {"+1": -2.1, "-1": 5.95}, "formation_energy_with_fermi_level_in_mid_gap_eV": 0.31, "growth_for_these_energies": {"favours_the_defect": "most", "chemical_potentials_from_elements_at_0_K_eV": {"H": -0.71}, "in_equilibrium_with": ["H₂ gas at 1000 K and 1 bar"]}}, "structure": {"cell": {"a": 5.352, "b": 14.392, "c": 11.375, "beta": 118.16}, "sites": [["Zr", "2a", 0, 0.0793, 0], ["Zr", "2a", -0.0001, 0.2516, 0.466], ["Zr", "2a", 0.2874, 0.2568, 0.2207], ["Zr", "2a", 0.4994, 0.2549, 0.9707], ["Zr", "2a", 0.7786, 0.251, 0.7159], ["Ti", "2a", 0.2982, 0.4179, 0.6835], ["Ti", "2a", 0.3534, 0.0835, 0.7489], ["Ti", "2a", 0.4155, 0.4204, 0.4347], ["Ti", "2a", 0.4724, 0.0847, 0.4928], ["Ti", "2a", 0.8022, 0.4223, 0.1843], ["Ti", "2a", 0.8403, 0.0845, 0.2418], ["Ti", "2a", 0.9175, 0.419, 0.9337], ["O", "2a", 0.0141, 0.3302, 0.6259], ["O", "2a", 0.0565, 0.34, 0.328], ["O", "2a", 0.072, 0.0065, 0.1698], ["O", "2a", 0.0834, 0.3317, 0.8738], ["O", "2a", 0.0777, 0.0225, 0.4038], ["O", "2a", 0.1894, 0.4887, 0.5177], ["O", "2a", 0.1939, 0.1678, 0.8156], ["O", "2a", 0.198, 0.4902, 0.2686], ["O", "2a", 0.2263, 0.1692, 0.3536], ["O", "2a", 0.2847, 0.1814, 0.065], ["O", "2a", 0.3235, 0.1621, 0.6029], ["O", "2a", 0.4477, 0.3372, 0.5779], ["O", "2a", 0.5115, 0.3382, 0.1253], ["O", "2a", 0.5539, 0.3383, 0.8287], ["O", "2a", 0.5504, 0.0024, 0.6509], ["O", "2a", 0.5774, 0.0079, 0.909], ["O", "2a", 0.5922, 0.3347, 0.3775], ["O", "2a", 0.6928, 0.4904, 0.0182], ["O", "2a", 0.6956, 0.4869, 0.7674], ["O", "2a", 0.6945, 0.1738, 0.3105], ["O", "2a", 0.7139, 0.1636, 0.8478], ["O", "2a", 0.7669, 0.1699, 0.5606], ["O", "2a", 0.8276, 0.1657, 0.1039], ["O", "2a", 0.9457, 0.339, 0.0776]], "relaxed_in": "r²SCAN", "starting_structure": "a calculated one from the Materials Project"}, "ground_state": {"method": "r²SCAN", "program": "our DFT code", "energy_above_hull_meV_per_atom": 13, "magnetic_order": "none"}, "notes_on_the_results": {"notes": ["Aligned by the mean electrostatic potential, HSE06's valence-band top lies 0.68 eV below r²SCAN's, and its conduction-band bottom 0.60 eV above r²SCAN's, whose gap is 3.55 eV with the supercell's settings. Unless it is said below, a deep level stays put while those edges move, so its depth changes by that edge's shift.", "The level (+1/−1) takes more than one electron at once (negative U), and there the charge 0 lies 0.19 eV higher with its electron self-trapped (and its self-interaction taken out).", "At a charge of +1, it has 1 O at 0.99 Å. At a charge of −1, it has 2 Ti at 1.97 Å, 4 O at 2.05 to 2.28 Å and 1 Zr at 2.07 Å. At a charge of −2, with one unpaired electron and 56% of the atoms' spin on two Ti, it has 2 Ti at 1.95 Å, 1 Zr at 2.06 Å and 4 O at 2.06 to 2.30 Å. At a charge of −3, it has 2 Ti at 1.83 to 2.14 Å, 1 Zr at 2.12 Å and 1 O at 2.14 Å, and one O atom has moved 1.1 Å away from it.", "The following capture's numbers are only for information, and aren't settled, since the energy of one of its two charges isn't. At a charge of −2 the defect can capture a hole from the valence-band top, which frees 4.10 eV. The atoms then move, by 1.2 amu^½ Å in mass-weighted distance, and give 0.45 eV to phonons, so the emission peaks at 3.65 eV. Of that relaxation, 0.21 eV is the correction for the cell's size, mostly for the ions' polarisation beyond it. The motion and its forces are only those within the cell. By the forces that set off that motion, the phonons' mean energy is 79 meV, and so the Huang–Rhys factor is 5.7. That makes the band 0.44 eV wide at half its height in the cold, and 0.47 eV at 300 K. The two states' parabolas cross 7.4 eV up, which is the classical barrier to capture without light. Any error in HSE06's gap passes into these energies.", "These numbers aren't settled, and are only for information. With the Fermi level at the valence-band top, the formation energy came out at 10.04 eV at a charge of −2 and 14.85 eV at −3. Counted from the valence-band top, the runs put the level (−1/−2) at 4.10 eV and the level (−2/−3) at 4.81 eV.", "With the Fermi level at the valence-band top, the formation energy is 2.11 eV at a charge of 0. By these runs that charge is never stable.", "H₂ is taken as no richer than at 1000 K and 1 bar, and all else is at 0 K. Steam and hydrogen's other gaseous compounds are counted only as solids at 0 K, so in a crystal that hydrogen reduces easily the true formation energy is higher. With the Fermi level less than 2.10 eV above the valence-band top its energy is below zero, so it would form until it had pushed the Fermi level back."]}, "run_times": {"this_property": ["Our DFT code, r²SCAN single point (72 atoms, 20 k-points): 83 s on 4 vCPUs (Intel Xeon 6975P-C).", "Our DFT code, HSE06 single point with band energies (72 atoms, 8 k-points, bands at 3 k-points): 11 min on 32 vCPUs (Intel Xeon).", "Our DFT code, r²SCAN single point with band energies (72 atoms, 24 k-points, bands at 4 k-points): 99 s on 4 vCPUs (AMD EPYC 9R45).", "Our DFT code, r²SCAN DFPT Γ-point phonons, permittivity and Born charges with their ground state (72 atoms, 20 k-points, further k-points of its own for the field's response): 17 min on 16 vCPUs (AMD EPYC).", "pydefect, finite-size charge corrections, 25 runs: 2 to 5 s each on 4 vCPUs, summing to 76 s.", "Its runs, timed or not, include those on the perfect crystal, and any on an element, but not those behind its hull of competing phases."]}}